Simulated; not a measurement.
{"formula": "YFeO4", "space_group": "I4_1/amd", "property": "magnetic ground state among collinear orders", "method": {"name": "r²SCAN+U (U = 2.5 eV on Fe)", "program": "dft", "known_error": "On oxides and halides with a U in our tests, it told rightly whether a magnet has a net moment or is an antiferromagnet in 158 of 184, missed measured ordered moments by 0.3 μB on average, and gave an order to 10 of 11 that really have none. Its competing phases and elements may have used any of our builds. Put on one zero, their energies agreed within 0.13 meV per atom in nine of ten, but about one magnetic run in fifty ended in another state."}, "notes": ["The moments are spins alone, and a site's is that within a sphere whose radius is about 0.4 of its atom's shortest bond.", "In our tests on oxides, the gap in r²SCAN with a U missed measured ones by 0.5 eV on average, and was about as often too wide as too narrow."], "caution": "Some of these results are doubtful; see the notes after them.", "values": {"magnetic_order": "ferromagnetic", "kind_of_order_is_decided_in_this_method": true, "net_moment_μB_per_formula_unit": 3.0, "magnetisation_T": 0.44, "site_moments_μB": {"Fe": 2.4, "O": 0.05}, "list_of_orders": [{"order": "parallel spins", "energy_meV_per_magnetic_atom": 0}, {"order": "spins opposed in 3/4 of the Fe–Fe pairs at 3.87 Å, 5/12 at 5.92 Å and half at 7.06 Å", "energy_meV_per_magnetic_atom": 6.3}, {"order": "spins opposed in half of the Fe–Fe pairs at 3.87 Å, 5/6 at 5.92 Å and none at 7.06 Å", "energy_meV_per_magnetic_atom": 18.8}, {"order": "spins opposed in half of the Fe–Fe pairs at 3.87 Å, half at 5.92 Å and all at 7.06 Å", "energy_meV_per_magnetic_atom": 19.4}, {"order": "spins opposed in all of the Fe–Fe pairs at 3.87 Å, 1/3 at 5.92 Å and none at 7.06 Å", "energy_meV_per_magnetic_atom": 35}]}, "structure": {"origin_choice": 2, "cell": {"a": 7.062, "c": 6.351}, "sites": [["Y", "4a", 0, 0.75, 0.125], ["Fe", "4b", 0, 0.25, 0.375], ["O", "16h", 0, 0.0743, 0.1894]], "relaxed_in": "r²SCAN+U (U = 2.5 eV on Fe)", "starting_structure": "a calculated one from the Alexandria database"}, "ground_state": {"method": "r²SCAN+U", "program": "dft", "energy_above_hull_meV_per_atom": 204}, "notes_on_the_results": {"notes": ["By their coarse meshes of k-points, the list's energies can be several meV off.", "This is the lowest state found from 13 collinear starts. The list's distances and energies, per Fe, are from rougher runs with fewer k-points, on the structure relaxed from parallel spins. With the two compared states relaxed and with the full k-points, the best other state lies 5.9 meV per Fe higher. The gap depends on the magnetic order: on the k-points of the final runs in r²SCAN+U, an order with opposed spins at +5.9 meV per Fe has a gap about 0.5 eV wider than the given order's. The list leaves out further states, from +25 up.", "The electrons with a U may settle in several states, and this is the lowest that a search found in this cell."]}}